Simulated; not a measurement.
{"property": "formation energy and charge levels of a defect in a 2D semiconductor or insulator", "host": "monolayer MoTe₂ (2H)", "formula": "MoTe2", "defect": "Fe on a site of Mo", "symbol": "Fe_Mo", "series": ["Atoms on a site of Mo, in monolayer MoTe₂, with what is put in changing", "Monolayers with Fe on the site of a cation, with the host changing"], "method": "Plane-wave PAW DFT in our DFT code, on a free-standing monolayer that repeats only in its plane, with no symmetry and no vibrations. r²SCAN+rVV10 made 83 rough relaxations in a cell of 36 sites at one k-point, from different sites, remade bonds, random moves and net spins, and from the lowest neutral shapes among 120 relaxations in the learned potential PET-MAD and in another. r²SCAN+rVV10 relaxed the lowest few at each charge in the main cell of 108 sites at Γ, and HSE06, which has no dispersion here, relaxed the lowest few of those, and each charge's shape at the next. r²SCAN+rVV10 also tried HSE06's lowest. rev-vdW-DF2 relaxed only r²SCAN+rVV10's lowest, or failing that HSE06's. Each of these three functionals has its own lattice, which is held. Forces were brought under 0.025 eV/Å. The charges from −2 to +2 were tried. The screened hybrid is a single point on HSE06's structure. It is r²SCAN with a share of exact exchange that follows the sheet's calculated screening, from 5% at short range to 100% at long range. Spin–orbit coupling is only in the values that name it, which are single points with any moment along the normal. Each listed charge's lowest state in the main cell was tested by our DFT code's search for lower electronic states. A charged cell is corrected to a lone defect by our own form of the dielectric-slab correction (after Komsa and others, Phys. Rev. X 4, 031044), with r²SCAN+rVV10's static polarisabilities and the far atoms' potentials.", "lab_check_and_known_error": "This kind missed its lab check for levels, sites and ionisation energies, and passed it for the type of doping. The levels were measured by tunnelling in Mo and W dichalcogenides on substrates, while these sheets are free, and are themselves uncertain by 0.1 to 0.35 eV. With spin–orbit shifts added, HSE06's one-electron levels missed 21 measured depths by 0.30 eV on average (14% of the gap, against a mark of 10%), mostly by being shallower, and ordered 87% of clearly different pairs rightly. Its charge transition levels missed 12 by 0.29 eV (15%), the screened hybrid's by 0.27 (14%), and both ordered only 55% rightly. HSE06 had the measured type of doping in 24 of 26 cases, and the site, shape or spin in 10 of 14, some of them measured on thicker crystals, and two hosts' ionisation energies missed by 3% on average. Before doubtful measurements were set aside those were 25 of 29, 10 of 15 and, for three hosts, 6%. No formation energy was checked against a measurement. In r²SCAN+rVV10, and mostly in Mo and W dichalcogenides, a cell about twice as large moved formation energies and levels by 0.02 eV on average (under 1% of the mean energy or gap), though a shallow carrier's can move by 0.2. In that functional VASP repeated 49 formation energies to 0.02 eV on average (0.7% of their mean size), and 99 levels to under 0.01 eV (0.3% of the gap). In 59 cases from across this kind, a search with three times the starts found an HSE06 state that was over 0.1 eV lower (4% of a typical gap) at 10 of 195 charges, by up to 0.85 eV, though at none in a Mo or W dichalcogenide.", "definitions": "A defect counts as named while its guests stay near their sites and no other atom leaves its own by most of a bond. Other defects of the same atoms, such as swaps, weren't searched in full. Charge transition levels are thermodynamic, between the lowest shapes and spins found at each charge, and include the weakly screened energy of charging a sheet in vacuum. Of the band gaps, only the screened hybrid's and G₀W₀'s have that energy too, so a level just beyond another method's edge (a negative depth) can be inside a free sheet's gap. The screened hybrid's depths can be a few tenths of an eV too large, as its gap is mostly wider than G₀W₀'s and lacks spin–orbit coupling. A substrate or a dielectric would narrow the gap, and make donors and acceptors shallower. A carrier spreads over the cell if its mean weight on the outer half of the atoms is over 60% of that on all. A charge that is only such a carrier isn't counted, and a method that doesn't hold a charge has no value for its levels. A defect that is positive at mid-gap acts as a donor, and one that is negative as an acceptor, while a neutral one may still be a deep trap. There two charges are given where a level lies within 0.1 eV, and a neutral defect's spread carrier counts as given up. The screening length is 2π times the in-plane polarisability. One-electron levels are Kohn–Sham eigenvalues above that method's valence band, aligned by the far atoms with no charge correction. They're among the ten bands on either side of the last filled one, less those that spread over the cell. Without spin or spin–orbit coupling each holds two electrons. HSE06's solid reservoirs have r²SCAN+rVV10's cells, which are scaled to its own minimum unless they hold layers, chains or molecules. In a limit that is rich in one of the host's elements, the monolayer sets the other's, and no further compound is considered. A method in which the monolayer is unstable against its elements has no such limits. Heights count from the bent sheet, and nearest atoms are in Å from the defect's middle, with z along the normal. Moments are Hirshfeld's. A small v is a vacancy.", "notes": ["The functionals differ over magnetic metals, and HSE06 suits them least, so formation energies from metallic Fe are less sure, though the levels don't rest on that. In HSE06, r²SCAN+rVV10 and rev-vdW-DF2 that metal has 2.9, 2.6 and 2.1 μB, and a cohesion of 3.3, 4.9 and 5.0 eV an atom.", "Fe_Mo(+2) has opposed moments in HSE06, which favours them, so it may be a broken-symmetry stand-in for the true spin state. Its largest moment is 3.0 μB there, and 2.2 in r²SCAN+rVV10.", "Fe_Mo(+2) ended with other moments in rev-vdW-DF2 than it started with.", "Fe_Mo(+1) has opposed moments in HSE06, which favours them, so it may be a broken-symmetry stand-in for the true spin state. Its largest moment is 2.7 μB there, and 2.1 in r²SCAN+rVV10.", "Fe_Mo(+1) ended with other moments in rev-vdW-DF2 than it started with.", "Fe_Mo(0) has another spin within 0.05 eV in HSE06, so its spin is undecided.", "Fe_Mo(0) has opposed moments in HSE06, which favours them, so it may be a broken-symmetry stand-in for the true spin state. Its largest moment is 2.9 μB there, and 2.2 in r²SCAN+rVV10.", "Fe_Mo(0) ended with other moments in rev-vdW-DF2 than it started with.", "Fe_Mo(-1) has opposed moments in HSE06, which favours them, so it may be a broken-symmetry stand-in for the true spin state. Its largest moment is 2.6 μB there, and 2.4 in r²SCAN+rVV10.", "Fe_Mo(-1) has its Fe 0.00 Å from the site in r²SCAN+rVV10, from which rev-vdW-DF2 starts, against HSE06's 0.17.", "Fe_Mo(-2) is counted, in r²SCAN+rVV10 and the runs that start from it, with a net spin of 4 μB.", "Fe_Mo(-2) has another spin within 0.05 eV in HSE06, so its spin is undecided.", "Fe_Mo(-2) has opposed moments in HSE06, which favours them, so it may be a broken-symmetry stand-in for the true spin state. Its largest moment is 2.7 μB there, and 3.0 in r²SCAN+rVV10."], "host_values": {"lattice_constants_Å": {"HSE06": [3.512], "r²SCAN+rVV10": [3.54], "rev-vdW-DF2": [3.538]}, "bonds_in_HSE06_Å": {"Mo–Te": [2.7]}, "band_gap_eV": {"HSE06": 1.57, "screened hybrid": 1.9, "r²SCAN+rVV10": 1.17, "rev-vdW-DF2": 1.11, "r²SCAN+rVV10 with spin–orbit coupling": 1.04, "G₀W₀ from r²SCAN, on HSE06's structure": 1.67}, "valence_band_from_the_vacuum_eV": {"HSE06": -5.22, "screened hybrid": -5.4, "r²SCAN+rVV10": -5.08, "rev-vdW-DF2": -5.08, "r²SCAN+rVV10 with spin–orbit coupling": -4.95}, "static_screening_length_in_r²SCAN+rVV10_Å": 67.6, "carriers_trapped_by_the_perfect_sheet": {"about": "In the same cells and methods, the sheet with no defect was searched for a pair of holes or of electrons that traps itself, from joined atoms and broken bonds, and in HSE06 for a single carrier, from a few distortions. A positive depth means that they are lower trapped than in the band, and a negative one that the state is metastable. No barrier to trapping was calculated, and none of this was checked against a measurement.", "states": [{"carriers": "an electron", "structure_in_HSE06": "No bond is made or broken. The largest moment is 0.78 μB, on Mo.", "transition": "(0/-1)", "below_the_conduction_band_eV": {"HSE06": -0.06, "screened hybrid": 0.02}}, {"carriers": "two electrons", "structure_in_HSE06": "No bond is made or broken. The largest moment is 0.80 μB, on Mo.", "transition": "(0/-2)", "below_the_conduction_band_eV": {"HSE06": -0.33, "screened hybrid": -0.24}}]}, "formation_energy_eV_per_formula_unit": {"HSE06": -1.0, "r²SCAN+rVV10": -0.66, "rev-vdW-DF2": -0.53}}, "formation_energy_when_neutral_eV": {"from bcc Fe and bcc Mo": {"HSE06": 2.19, "r²SCAN+rVV10": 1.92, "rev-vdW-DF2": 1.52}, "on the two limits": "They are lower bounds, since a guest's own compounds with the host's elements may form first, which can raise them by several eV.", "Mo-rich, with Fe from bcc Fe": {"HSE06": 2.19, "r²SCAN+rVV10": 1.92, "rev-vdW-DF2": 1.52}, "Te-rich, with Fe from bcc Fe": {"HSE06": 1.19, "r²SCAN+rVV10": 1.26, "rev-vdW-DF2": 0.99}}, "charge_with_the_Fermi_level_at_mid_gap": {"HSE06": "0 or -1", "screened hybrid": "0", "r²SCAN+rVV10": "0", "rev-vdW-DF2": "0"}, "charges_stable_within_the_gap": {"HSE06": [1, 0, -1], "screened hybrid": [1, 0, -1]}, "charge_transition_levels": [{"transition": "(+2/+1)", "from_the_vacuum_eV": {"HSE06": -5.53, "screened hybrid": -5.48, "r²SCAN+rVV10": -5.55, "rev-vdW-DF2": -5.56, "r²SCAN+rVV10 with spin–orbit coupling": -5.52}, "above_the_valence_band_eV": {"HSE06": -0.32, "screened hybrid": -0.08, "r²SCAN+rVV10": -0.48, "rev-vdW-DF2": -0.48, "r²SCAN+rVV10 with spin–orbit coupling": -0.58}, "below_the_conduction_band_eV": {"HSE06": 1.89, "screened hybrid": 1.98, "r²SCAN+rVV10": 1.65, "rev-vdW-DF2": 1.59, "r²SCAN+rVV10 with spin–orbit coupling": 1.61}}, {"transition": "(+1/0)", "from_the_vacuum_eV": {"HSE06": -4.87, "screened hybrid": -4.88, "r²SCAN+rVV10": -4.93, "rev-vdW-DF2": -4.84, "r²SCAN+rVV10 with spin–orbit coupling": -4.9}, "above_the_valence_band_eV": {"HSE06": 0.34, "screened hybrid": 0.51, "r²SCAN+rVV10": 0.15, "rev-vdW-DF2": 0.24, "r²SCAN+rVV10 with spin–orbit coupling": 0.04}, "below_the_conduction_band_eV": {"HSE06": 1.23, "screened hybrid": 1.39, "r²SCAN+rVV10": 1.03, "rev-vdW-DF2": 0.87, "r²SCAN+rVV10 with spin–orbit coupling": 1.0}}, {"transition": "(0/-1)", "from_the_vacuum_eV": {"HSE06": -4.34, "screened hybrid": -4.12, "r²SCAN+rVV10": -4.24, "rev-vdW-DF2": -4.16, "r²SCAN+rVV10 with spin–orbit coupling": -4.22}, "above_the_valence_band_eV": {"HSE06": 0.88, "screened hybrid": 1.28, "r²SCAN+rVV10": 0.83, "rev-vdW-DF2": 0.92, "r²SCAN+rVV10 with spin–orbit coupling": 0.72}, "below_the_conduction_band_eV": {"HSE06": 0.69, "screened hybrid": 0.63, "r²SCAN+rVV10": 0.34, "rev-vdW-DF2": 0.19, "r²SCAN+rVV10 with spin–orbit coupling": 0.31}}, {"transition": "(-1/-2)", "from_the_vacuum_eV": {"HSE06": -3.45, "screened hybrid": -3.34, "r²SCAN+rVV10": -3.32, "rev-vdW-DF2": -3.14, "r²SCAN+rVV10 with spin–orbit coupling": -3.31}, "above_the_valence_band_eV": {"HSE06": 1.77, "screened hybrid": 2.06, "r²SCAN+rVV10": 1.76, "rev-vdW-DF2": 1.94, "r²SCAN+rVV10 with spin–orbit coupling": 1.63}, "below_the_conduction_band_eV": {"HSE06": -0.2, "screened hybrid": -0.15, "r²SCAN+rVV10": -0.58, "rev-vdW-DF2": -0.83, "r²SCAN+rVV10 with spin–orbit coupling": -0.59}, "notes_on_the_results": {"caution": ["In HSE06 and the screened hybrid the perfect sheet's own level for trapped electrons is deeper than this one or within 0.2 eV of it, so in this step the defect holds them little better, if at all. At the charge -2, r²SCAN+rVV10 has another shape or spin than HSE06, and rev-vdW-DF2 starts from that."]}}], "agreement_of_the_methods": "HSE06, r²SCAN+rVV10 and rev-vdW-DF2 agree on the sign of the formation energy from the elements, and span 0.67 eV, or 31% of the largest. HSE06, screened hybrid, r²SCAN+rVV10 and rev-vdW-DF2 agree on its charge at mid-gap, though a level lies close to there. From the vacuum, the 4 functionals' (+2/+1) levels span 0.08 eV, or 5% of HSE06's gap. From the vacuum, the 4 functionals' (+1/0) levels span 0.09 eV, or 6% of HSE06's gap. From the vacuum, the 4 functionals' (0/-1) levels span 0.22 eV, or 14% of HSE06's gap. From the vacuum, the 4 functionals' (-1/-2) levels span 0.31 eV, or 20% of HSE06's gap.", "states": [{"charge": 2, "method": "HSE06", "net_spin_μB": 0, "structure": "One Fe lies on a site of Mo, with 6 Te at 2.65 Å.", "largest_moments_μB": ["Fe 2.95", "Mo -0.43", "Mo -0.43", "Mo -0.43", "Mo -0.43", "Mo -0.42", "Mo -0.42"], "Bader_charges_e": ["Fe +0.52"], "one_electron_levels_in_the_gap_eV": {"HSE06": ["0.83 (×3): up, empty, 59% on Te, 33% on Mo, 8% on Fe", "0.87 (×2): up, empty, 66% on Mo, 31% on Te", "1.19: down, empty, 75% on Mo, 25% on Te", "1.49 (×2): down, empty, 61% on Mo, 38% on Te", "1.56 (×2): down, empty, 52% on Fe, 29% on Mo, 20% on Te"], "r²SCAN+rVV10 with spin–orbit coupling": ["0.26: empty", "0.37 (×2): empty", "0.66 (×3): empty", "0.77 (×2): empty", "0.86: empty"]}, "charge_correction_eV": 2.57, "nearest_atoms": ["Fe 0.00 0.00 0.00", "Te 0.00 2.04 1.69", "Te 0.00 2.04 -1.69", "Te -1.76 -1.02 1.70", "Te -1.76 -1.01 -1.70", "Te 1.77 -1.01 1.69", "Te 1.77 -1.01 -1.69", "Mo -1.80 -3.14 0.00", "Mo -3.62 0.02 0.00", "Mo 1.80 -3.14 0.00", "Mo 3.62 0.02 0.00", "Mo 1.83 3.14 0.00", "Mo -1.82 3.14 0.00"], "next_states_found": [{"higher_by_eV": {"HSE06": 0.15}, "net_spin_μB": 2, "structure": "One Fe lies 0.18 Å sideways from a site of Mo, with 6 Te at 2.61 (×2) and 2.68 (×4) Å. Its moments are opposed (a broken-symmetry state), so this isn't a true gap between multiplets."}, {"higher_by_eV": {"HSE06": 0.36}, "net_spin_μB": 4, "structure": "One Fe lies 0.20 Å sideways from a site of Mo, with 6 Te at 2.63 (×4) and 2.71 (×2) Å. Its moments are opposed (a broken-symmetry state), so this isn't a true gap between multiplets."}]}, {"charge": 1, "method": "HSE06", "net_spin_μB": 1, "structure": "One Fe lies 0.11 Å sideways from a site of Mo, with 6 Te at 2.62 (×2) and 2.66 (×4) Å.", "largest_moments_μB": ["Fe 2.67", "Mo -0.51", "Mo -0.51", "Mo 0.47", "Mo 0.46", "Mo -0.40", "Mo -0.40"], "Bader_charges_e": ["Fe +0.49"], "one_electron_levels_in_the_gap_eV": {"HSE06": ["0.96: up, empty, 65% on Mo, 32% on Te", "1.00: up, empty, 68% on Mo, 28% on Te", "1.14: up, empty, 76% on Te, 12% on Fe, 12% on Mo", "1.17: up, empty, 72% on Te, 15% on Fe, 13% on Mo", "1.07: down, empty, 63% on Mo, 25% on Te, 12% on Fe", "1.35: down, empty, 76% on Mo, 24% on Te"], "r²SCAN+rVV10 with spin–orbit coupling": ["0.04: filled", "0.41: empty", "0.50: empty", "0.76: empty", "0.81: empty", "0.84: empty", "0.92: empty", "0.95: empty", "1.01: empty"]}, "charge_correction_eV": 0.65, "nearest_atoms": ["Fe 0.00 0.00 0.00", "Te 0.13 2.06 1.68", "Te 0.13 2.06 -1.68", "Te 1.85 -0.92 1.68", "Te 1.85 -0.92 -1.68", "Te -1.70 -0.98 1.73", "Te -1.70 -0.98 -1.73", "Mo -3.51 0.05 0.00", "Mo -1.71 -3.07 0.00", "Mo -1.71 3.17 0.00", "Mo 1.89 -3.06 0.00", "Mo 3.74 0.09 0.00", "Mo 1.94 3.20 0.00"], "next_states_found": [{"higher_by_eV": {"HSE06": 0.18}, "net_spin_μB": 3, "structure": "One Fe lies 0.19 Å sideways from a site of Mo, with 6 Te at 2.63 (×4) and 2.71 (×2) Å. Its moments are opposed (a broken-symmetry state), so this isn't a true gap between multiplets."}, {"higher_by_eV": {"HSE06": 0.37}, "net_spin_μB": 5, "structure": "One Fe lies 0.16 Å sideways from a site of Mo, with 6 Te at 2.63 (×4) and 2.71 (×2) Å."}]}, {"charge": 0, "method": "HSE06", "net_spin_μB": 2, "structure": "One Fe lies 0.19 Å sideways from a site of Mo, with 6 Te at 2.62 (×4) and 2.68 (×2) Å.", "largest_moments_μB": ["Fe 2.94", "Mo 0.55", "Mo 0.55", "Mo -0.38", "Mo -0.37", "Mo -0.37", "Mo -0.36"], "Bader_charges_e": ["Fe +0.53"], "one_electron_levels_in_the_gap_eV": {"HSE06": ["0.15: up, filled, 68% on Mo, 30% on Te", "0.23: up, filled, 68% on Mo, 29% on Te", "0.97: up, empty, 74% on Te, 14% on Mo, 13% on Fe", "1.03: up, empty, 63% on Mo, 33% on Te", "1.11: up, empty, 78% on Te, 12% on Mo, 10% on Fe", "0.05: down, filled, 69% on Mo, 26% on Te, 5% on Fe", "0.11: down, filled, 67% on Mo, 26% on Te, 7% on Fe", "1.48: down, empty, 73% on Mo, 26% on Te"], "r²SCAN+rVV10 with spin–orbit coupling": ["0.11: filled", "0.18: filled", "0.60: empty", "0.90 (×2): empty", "0.94: empty"]}, "nearest_atoms": ["Fe 0.00 0.00 0.00", "Te 0.00 2.12 1.63", "Te 0.00 2.12 -1.63", "Te 1.79 -0.83 1.71", "Te 1.79 -0.83 -1.71", "Te -1.79 -0.83 1.71", "Te -1.79 -0.83 -1.71", "Mo 1.84 -2.92 0.00", "Mo -1.85 -2.92 0.00", "Mo -1.84 3.31 0.00", "Mo 1.84 3.31 0.00", "Mo 3.64 0.21 0.00", "Mo -3.64 0.21 0.00"], "next_states_found": [{"higher_by_eV": {"HSE06": 0.04}, "net_spin_μB": 4, "structure": "One Fe lies 0.23 Å sideways from a site of Mo, with 6 Te at 2.57 (×2) and 2.69 (×4) Å and 2 Mo at 3.38 Å. Its moments are opposed (a broken-symmetry state), so this isn't a true gap between multiplets."}, {"higher_by_eV": {"HSE06": 0.08}, "net_spin_μB": 0, "structure": "One Fe lies 0.19 Å sideways from a site of Mo, with 6 Te at 2.60 (×2), 2.65 (×2) and 2.70 (×2) Å and 1 Mo at 3.42 Å. Its moments are opposed (a broken-symmetry state), so this isn't a true gap between multiplets."}]}, {"charge": -1, "method": "HSE06", "net_spin_μB": 3, "structure": "One Fe lies 0.17 Å sideways from a site of Mo, with 6 Te at 2.58 (×2) and 2.68 (×4) Å.", "largest_moments_μB": ["Fe 2.65", "Mo 0.82", "Mo 0.82", "Mo -0.58", "Mo -0.58", "Mo 0.49", "Mo 0.49"], "Bader_charges_e": ["Fe +0.51"], "one_electron_levels_in_the_gap_eV": {"HSE06": ["0.07: up, filled, 64% on Mo, 32% on Te", "0.17: up, filled, 71% on Mo, 28% on Te", "0.25: up, filled, 67% on Mo, 30% on Te", "1.34: up, empty, 77% on Te, 12% on Mo, 11% on Fe", "1.38 (×2): up, empty, 56% on Te, 34% on Mo, 10% on Fe", "0.09 (×2): down, filled, 66% on Mo, 27% on Te, 6% on Fe", "1.43: down, empty, 68% on Mo, 28% on Te"], "r²SCAN+rVV10 with spin–orbit coupling": ["0.15 (×2): filled", "0.35: filled", "0.38: filled", "1.01 (×3): empty"]}, "charge_correction_eV": 0.64, "nearest_atoms": ["Fe 0.00 0.00 0.00", "Te 1.65 -0.96 1.74", "Te 1.65 -0.96 -1.74", "Te -1.90 -0.91 1.66", "Te -1.90 -0.91 -1.66", "Te -0.17 2.09 1.66", "Te -0.17 2.09 -1.66", "Mo 3.49 0.06 0.00", "Mo 1.69 -3.06 0.00", "Mo -1.97 -3.06 0.00", "Mo 1.66 3.23 0.00", "Mo -1.91 3.36 0.00", "Mo -3.87 -0.03 0.00"], "next_states_found": [{"higher_by_eV": {"HSE06": 0.08}, "net_spin_μB": 1, "structure": "One Fe lies 0.25 Å sideways from a site of Mo, with 6 Te at 2.58 (×2), 2.64 (×2) and 2.71 (×2) Å and 1 Mo at 3.37 Å. Its moments are opposed (a broken-symmetry state), so this isn't a true gap between multiplets."}, {"higher_by_eV": {"HSE06": 0.08}, "net_spin_μB": 3, "structure": "One Fe lies on a site of Mo, with 6 Te at 2.62 (×2) and 2.64 (×4) Å. Its moments are opposed (a broken-symmetry state), so this isn't a true gap between multiplets."}]}, {"charge": -2, "method": "HSE06", "net_spin_μB": 2, "structure": "One Fe lies 0.16 Å sideways from a site of Mo, with 6 Te at 2.58 (×2) and 2.67 (×4) Å.", "largest_moments_μB": ["Fe 2.66", "Mo 0.74", "Mo -0.68", "Mo 0.67", "Mo 0.66", "Mo -0.62", "Mo -0.59"], "Bader_charges_e": ["Fe +0.55"], "one_electron_levels_in_the_gap_eV": {"HSE06": ["0.19: up, filled, 70% on Mo, 28% on Te", "0.26: up, filled, 66% on Mo, 32% on Te", "0.70: up, filled, 59% on Mo, 37% on Te, 5% on Fe", "1.46: up, empty, 76% on Te, 12% on Mo, 11% on Fe", "1.55: up, empty, 69% on Te, 17% on Fe, 14% on Mo", "0.15: down, filled, 70% on Mo, 27% on Te", "0.27: down, filled, 59% on Mo, 29% on Te, 12% on Fe", "0.40: down, filled, 62% on Mo, 30% on Te, 8% on Fe"], "r²SCAN+rVV10 with spin–orbit coupling": ["0.11: filled", "0.15: filled", "0.25: filled", "0.30: filled", "0.45: filled", "0.48: filled", "0.70: filled", "0.98: empty"]}, "charge_correction_eV": 2.58, "nearest_atoms": ["Fe 0.00 0.00 0.00", "Te 1.67 -0.96 1.72", "Te 1.67 -0.96 -1.72", "Te -0.14 2.10 1.64", "Te -0.14 2.10 -1.64", "Te -1.90 -0.92 -1.64", "Te -1.90 -0.92 1.64", "Mo 1.73 -3.07 0.00", "Mo 3.54 0.04 0.00", "Mo -2.00 -3.10 0.00", "Mo 1.70 3.28 0.00", "Mo -1.95 3.33 0.00", "Mo -3.86 0.02 0.00"], "next_states_found": [{"higher_by_eV": {"HSE06": 0.01}, "net_spin_μB": 4, "structure": "One Fe lies 0.07 Å sideways from a site of Mo, with 6 Te at 2.67 (×4) and 2.71 (×2) Å. Its moments are opposed (a broken-symmetry state), so this isn't a true gap between multiplets."}, {"higher_by_eV": {"HSE06": 0.05}, "net_spin_μB": 6, "structure": "One Fe lies 0.20 Å sideways from a site of Mo, with 6 Te at 2.66 (×2) and 2.78 (×4) Å and 1 Mo at 3.43 Å. Its moments are opposed (a broken-symmetry state), so this isn't a true gap between multiplets."}]}], "lowest_neutral_shapes_of_the_search": [{"method": "r²SCAN+rVV10, roughly, in the small cell", "above_the_lowest_eV": 0.0, "net_spin_μB": 2, "structure": "One Fe lies 0.15 Å sideways from a site of Mo, with 6 Te at 2.60 (×4) and 2.64 (×2) Å."}, {"method": "r²SCAN+rVV10, roughly, in the small cell", "above_the_lowest_eV": 1.13, "net_spin_μB": 2, "structure": "One Fe lies in the sheet's middle plane, in a hollow, with 2 Mo at 2.55 and 2.57 Å and 6 Te at 2.58 (×4) and 2.88 (×2) Å. A site of Mo is empty, and around it Te–Te is 3.36, 3.40 (×2), 3.52 (×2), 3.56 (×2) and 3.65 (×2) Å, against 3.54 and 3.59 Å in the perfect sheet."}], "run_times": ["r²SCAN+rVV10 single point in our DFT code (36 atoms): 14 s on 4 vCPUs (AMD EPYC).", "r²SCAN+rVV10 rough relaxations of the search, up to eight in turn, in our DFT code, 20 runs (36 atoms): 52 to 1,864 s each on 4 vCPUs (AMD EPYC, Intel Xeon).", "relaxations with a learned potential, and not DFT (36 atoms): 5 s on one shared H100.", "relaxations with the learned potential PET-MAD, and not DFT (36 atoms): 52 s on 16 vCPUs (Intel Xeon).", "r²SCAN+rVV10 single point in our DFT code, 7 runs (108 atoms): 46 to 257 s each on 16 vCPUs (AMD EPYC).", "r²SCAN+rVV10 relaxation in our DFT code, 19 runs (108 atoms): 150 to 577 s each on 16 vCPUs (AMD EPYC).", "HSE06 single point in our DFT code (108 atoms): 14 s on one H100.", "HSE06 relaxation in our DFT code, 18 runs (108 atoms): 20 to 54 s each on one H200.", "HSE06 relaxation in our DFT code, 8 runs (108 atoms): 1,041 to 3,664 s each on 16 vCPUs (AMD EPYC, Intel Xeon).", "HSE06 relaxation in our DFT code (108 atoms): 38 s on one H100.", "HSE06 search for a lower electronic state in our DFT code, 5 runs (108 atoms): 54 to 176 s each on one H200.", "r²SCAN+rVV10 search for a lower electronic state in our DFT code, 5 runs (108 atoms): 519 to 779 s each on 16 vCPUs (AMD EPYC).", "screened hybrid single point in our DFT code (108 atoms): 43 s on one H200.", "screened hybrid single point with a search for a lower electronic state in our DFT code, 5 runs (108 atoms): 151 to 217 s each on one H200.", "rev-vdW-DF2 single point in our DFT code (108 atoms): 26 s on 16 vCPUs (AMD EPYC).", "rev-vdW-DF2 relaxation with a search for a lower electronic state in our DFT code, 5 runs (108 atoms): 242 to 329 s each on 16 vCPUs (AMD EPYC).", "r²SCAN+rVV10 spin–orbit single point in our DFT code (108 atoms): 17 s on one H100.", "r²SCAN+rVV10 spin–orbit single point with a search for a lower electronic state in our DFT code, 5 runs (108 atoms): 57 to 91 s each on one H200."]}